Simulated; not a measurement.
{"formula": "Ru2SbAs3", "space_group": "Pm", "property": "Seebeck coefficient against doping and temperature", "of": {"carriers": "electrons"}, "method": {"name": "Boltzmann equation at a constant relaxation time, on HSE06's bands with spin–orbit coupling, as our own script fitted them to its levels and r²SCAN's", "program": "The DFT code and BoltzTraP2 26.3.1", "known_error": "In our tests on 16 doped crystals with gaps under 1 eV in r²SCAN, it missed 66 measured coefficients by 20 μV/K in the median, and nine in ten by under 70."}, "notes": ["BoltzTraP2 interpolated the bands from 628 k-points that symmetry leaves distinct, and misses further points near the edges by about 1 meV.", "The undoped values hang on the gap, and the coefficient above all on the assumption that electrons and holes have the same relaxation time. At 300 K they hold only for a perfect crystal, since a real one's defects can outnumber so few carriers. At 300 K the coefficient can be tens of μV/K off, since the sums count no state over 18 kT from the Fermi level.", "Each mass is that of one parabolic band with as many electrons and the same conductivity or Seebeck coefficient. Those are of the electrons alone, and count the undoped crystal's own among them.", "The values without an axis are for grains of all orientations side by side. In so low a symmetry the axes are the conductivity's principal ones, which are found anew at each doping and temperature.", "While one sign of carrier conducts, the coefficient depends on how the relaxation time changes with energy, and not on its length. The second set of values has scattering in proportion to the density of states, which in doped crystals missed measurements by more, nearly always falling short, and sometimes had the wrong sign.", "Doping only moves the Fermi level in the static crystal's bands, which is crude at 10²¹ per cm³. Phonon drag and polarons are left out, and whether the crystal can be so doped or so heated isn't calculated."], "caution": "Some of these results are doubtful; see the notes after them.", "values": {"net_doping_per_cm3": [1e+18, 1e+19, 1e+20, 1e+21], "seebeck_coefficient_microvolt_per_K": {"300 K": [-499, -305, -134, -43], "600 K": [-561, -403, -216, -84], "900 K": [30, -383, -274, -121]}, "seebeck_coefficient_with_scattering_by_density_of_states_microvolt_per_K": {"300 K": [-423, -235, -90, -9], "600 K": [-481, -337, -158, -28], "900 K": [52, -309, -203, -51]}, "seebeck_coefficient_by_axis_microvolt_per_K": {"best conducting": {"300 K": [-502, -308, -136, -43], "600 K": [-582, -406, -218, -86], "900 K": [209, -424, -277, -126]}, "second": {"300 K": [-495, -300, -130, -40], "600 K": [-568, -397, -210, -79], "900 K": [-170, -401, -266, -114]}, "third": {"300 K": [-504, -310, -138, -48], "600 K": [-478, -412, -226, -88], "900 K": [36, -237, -283, -122]}}, "conductivity_over_relaxation_time_1e18_per_ohm_m_s": {"300 K": [0.045, 0.45, 4.4, 39], "600 K": [0.044, 0.43, 4.2, 38], "900 K": [0.23, 0.46, 4.0, 37]}, "conductivity_over_relaxation_time_by_axis_1e18_per_ohm_m_s": {"best conducting": {"300 K": [0.059, 0.59, 5.8, 54], "600 K": [0.059, 0.58, 5.7, 53], "900 K": [0.26, 0.6, 5.5, 51]}, "second": {"300 K": [0.057, 0.57, 5.4, 45], "600 K": [0.054, 0.53, 5.1, 43], "900 K": [0.23, 0.53, 4.8, 41]}, "third": {"300 K": [0.018, 0.18, 1.8, 19], "600 K": [0.02, 0.18, 1.8, 19], "900 K": [0.2, 0.24, 1.8, 18]}}, "undoped_seebeck_coefficient_microvolt_per_K": {"300 K": 489, "600 K": 240, "900 K": 143}, "undoped_seebeck_coefficient_with_scattering_by_density_of_states_microvolt_per_K": {"300 K": 742, "600 K": 307, "900 K": 139}, "undoped_seebeck_coefficient_by_axis_microvolt_per_K": {"best conducting": {"300 K": 876, "600 K": 495, "900 K": 363}, "second": {"300 K": 120, "600 K": -12, "900 K": -61}, "third": {"300 K": 230, "600 K": 116, "900 K": 55}}, "undoped_conductivity_over_relaxation_time_1e18_per_ohm_m_s": {"300 K": 8.2e-06, "600 K": 0.015, "900 K": 0.24}, "undoped_conductivity_over_relaxation_time_by_axis_1e18_per_ohm_m_s": {"best conducting": {"300 K": 1.1e-05, "600 K": 0.019, "900 K": 0.29}, "second": {"300 K": 7.3e-06, "600 K": 0.013, "900 K": 0.22}, "third": {"300 K": 6.2e-06, "600 K": 0.012, "900 K": 0.2}}, "undoped_carriers_of_each_sign_per_cm3": {"300 K": 57000000000000.0, "600 K": 1.2e+17, "900 K": 2.2e+18}, "fermi_level_above_the_conduction_band_bottom_eV": {"300 K": [-0.08, -0.02, 0.07, 0.3], "600 K": [-0.22, -0.1, 0.04, 0.29], "900 K": [-0.31, -0.2, -0.02, 0.26]}, "conductivity_mass_in_electron_masses": {"300 K": [0.63, 0.63, 0.65, 0.72], "600 K": [0.66, 0.66, 0.67, 0.74], "900 K": [0.69, 0.69, 0.7, 0.77]}, "seebeck_mass_in_electron_masses": {"300 K": [1.0, 1.1, 1.1, 1.4], "600 K": [1.1, 1.2, 1.2, 1.5], "900 K": [1.3, 1.3, 1.3, 1.5]}, "highest_power_factor_over_relaxation_time_1e10_W_per_m_K2_s": {"300 K": 7.8, "600 K": 27, "900 K": 54}, "doping_at_that_power_factor_per_cm3": {"300 K": 1e+20, "600 K": 1e+21, "900 K": 1e+21}, "seebeck_coefficient_at_that_power_factor_microvolt_per_K": {"300 K": -122, "600 K": -84, "900 K": -121}, "with_a_coefficient_of_at_least_100_microvolt_per_K": {"highest_power_factor_over_relaxation_time_1e10_W_per_m_K2_s": {"600 K": 26}, "doping_at_that_power_factor_per_cm3": {"600 K": 6e+20}, "seebeck_coefficient_at_that_power_factor_microvolt_per_K": {"600 K": -101}}, "gap_of_these_bands_eV": 0.64}, "structure": {"cell": {"a": 5.574, "b": 3.062, "c": 6.343, "beta": 91.31}, "sites": [["Ru", "1a", 0, 0, 0], ["Ru", "1b", 0.4808, 0.5, 0.5174], ["Sb", "1a", 0.8241, 0, 0.3741], ["As", "1a", 0.1773, 0, 0.6515], ["As", "1b", 0.3205, 0.5, 0.1421], ["As", "1b", 0.6666, 0.5, 0.8766]], "relaxed_in": "r²SCAN", "starting_structure": "a calculated one from the Open Quantum Materials Database"}, "ground_state": {"method": "r²SCAN", "program": "dft", "energy_above_hull_meV_per_atom": 41, "magnetic_order": "none"}, "notes_on_the_results": {"notes": ["The bands are r²SCAN's, corrected by a fit to HSE06's own levels at 78 k-points. Near the edges the fit misses a point that is left out of it by about 9 meV, on average.", "The bands have a gap of 0.64 eV, against a gap of 0.31 eV in r²SCAN with spin–orbit coupling. HSE06 was made self-consistent on a thin k-mesh, which can widen a narrow gap by about 0.05 eV.", "Within 0.3 eV of their bottom, the conduction bands have minima at a point near k = (0, 0.24, 0) (2 valleys, in one spin–orbit branch), at a point near k = (0, 0.24, 0) (2 valleys, in one spin–orbit branch, 0.03 eV higher), at a point near k = (0.5, 0.29, −0.5) (2 valleys, in one spin–orbit branch, 0.26 eV higher) and at a point near k = (0.5, 0.3, −0.5) (2 valleys, in one spin–orbit branch, 0.28 eV higher). Here k is in the reciprocal axes of the conventional cell. Valleys with a barrier of under 15 meV between them count as one. Where the coupling parts the spins, a valley that is named for a point may lie beside it.", "The undoped crystal's own electrons and holes change the coefficient by 10 μV/K or more up to 10¹⁸ per cm³ at 600 K and up to 10¹⁹ at 900 K, and the second set's often at heavier doping and lower temperature too. Those values, of which some even have their sign reversed, hang on the gap, and on giving electrons and holes the same relaxation time.", "The highest power factor is sought among the dopings of 10¹⁷ to 10²¹ per cm³ that give the coefficient the carriers' own sign, and leave the Fermi level within 0.5 eV of the gap. At 600 and 900 K it is still rising at one of those limits. At 600 K its coefficient is under 100 μV/K in size, so the carriers' own conduction of heat would leave a poor thermoelectric.", "The remaining notes are on the crystal's structure and ground state.", "In r²SCAN, a gap as narrow as this crystal's is often half the real one, or less."]}, "run_times": {"this_property": ["r²SCAN+SOC single point with band energies, 8 runs (6 atoms, 168 k-points): from 12 s to 45 s (both of those: bands at 150 k-points) on 16 vCPUs, summing to 2.9 min.", "Gaussian-process model of a hybrid's correction to the bands, 4 runs: 3 to 4 s each on 4 vCPUs (AMD EPYC), summing to 13 s.", "HSE06+SOC single point with band energies, 3 runs (6 atoms, 36 k-points, light settings): from 90 s (bands at 19 k-points) to 92 s (bands at 24 k-points) on 16 vCPUs (Intel Xeon), summing to 4.5 min.", "BoltzTraP2, band interpolation and Boltzmann transport (6 atoms, 12 bands, 628 irreducible k-points): 10 s on 4 vCPUs (AMD EPYC).", "BoltzTraP2, band interpolation and search for valleys (6 atoms, 12 bands, 628 irreducible k-points): 6 s on 4 vCPUs (AMD EPYC).", "Together these used 2.0 vCPU-hours."]}}